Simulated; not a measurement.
{"material": "amorphous Si₇₇H₁₂N₁₁ at 2.251 g/cm³", "nominal_atomic_percent": {"H": 12.0, "N": 11.0, "Si": 77.0}, "how_its_cells_were_made": "Learned potentials (NEPs) cooled 6 melts of about 109 atoms (starting temperature 3000 to 3300 K) at 7.3 to 440 K/ps, at the stated density. Of several coolings of each, the amorphous one of lowest energy was annealed by the learned potential PET-MAD. The amorphous ones were 5 from NEP89 and 1 from the NEP fitted to PBEsol. VASP, in r²SCAN+rVV10 without spin, then relaxed each glass's atoms at 0 K. Springs hindered gas molecules from forming while it was hot. The density is an input. So fast a quench leaves far more dangling bonds than a real film has, and the composition may really crystallise or unmix.", "cell": "Number 5 of 6. One cell's values scatter about the glass's.", "atoms_in_the_cell": {"H": 14, "N": 12, "Si": 85}, "structure": {"method": "A learned potential's quench, last relaxed in r²SCAN+rVV10 by our DFT code.", "cubic_cell_side_angstrom": 12.376, "positions_angstrom": {"H": [[0.88, 3.28, 7.05], [9.58, 2.6, 0.66], [9.53, 0.21, 3.94], [11.18, 3.23, 5.74], [10.32, 4.84, 1.19], [8.99, 2.91, 10.55], [11.04, 7.55, 8.76], [10.35, 0.85, 8.53], [11.75, 2.76, 8.21], [1.55, 9.52, 6.98], [6.85, 2.48, 7.25], [10.94, 7.24, 0.82], [2.18, 6.08, 7.97], [11.78, 3.07, 11.93]], "N": [[4.12, 3.53, 1.22], [1.66, 3.76, 6.62], [11.0, 10.33, 10.65], [12.18, 6.3, 11.13], [12.03, 0.53, 11.3], [2.03, 8.97, 4.45], [11.82, 1.32, 1.52], [4.6, 2.67, 11.12], [6.67, 2.56, 0.95], [1.82, 2.35, 0.11], [4.59, 0.7, 0.71], [5.24, 11.13, 11.14]], "Si": [[3.42, 10.41, 1.71], [6.68, 5.02, 3.35], [0.46, 0.11, 9.8], [5.14, 2.32, 5.42], [4.72, 5.07, 0.61], [6.77, 10.59, 5.05], [1.88, 7.57, 1.18], [1.36, 7.21, 7.43], [11.99, 10.33, 9.18], [10.72, 7.07, 11.73], [11.75, 1.26, 8.18], [12.19, 4.6, 3.46], [1.64, 5.45, 2.16], [4.98, 4.61, 4.86], [0.14, 0.44, 6.17], [2.8, 2.45, 10.97], [4.59, 2.21, 7.77], [7.84, 1.9, 9.9], [11.01, 12.12, 1.52], [10.13, 5.49, 4.29], [3.67, 0.74, 4.4], [9.69, 4.44, 10.09], [7.83, 7.12, 1.01], [3.0, 5.64, 4.14], [11.07, 1.88, 5.08], [5.57, 7.01, 1.75], [10.7, 11.79, 11.58], [5.82, 12.13, 1.66], [8.59, 5.97, 11.45], [6.84, 7.31, 3.74], [12.09, 5.09, 9.87], [5.21, 10.9, 9.37], [1.3, 7.24, 11.3], [2.02, 2.16, 3.5], [9.06, 7.18, 3.02], [3.02, 3.99, 7.69], [9.24, 3.84, 1.42], [4.83, 11.22, 3.55], [3.82, 0.07, 8.19], [3.89, 11.81, 12.1], [4.07, 8.4, 0.69], [9.84, 9.03, 10.88], [1.53, 9.31, 2.77], [11.62, 6.42, 7.94], [2.65, 7.61, 5.39], [8.35, 11.4, 6.75], [7.3, 2.01, 4.5], [4.67, 7.68, 10.8], [8.64, 3.79, 3.73], [7.22, 1.44, 2.2], [9.7, 9.33, 2.44], [8.38, 12.21, 10.84], [8.96, 1.11, 5.88], [2.67, 0.28, 10.2], [6.87, 7.02, 10.13], [1.59, 4.01, 4.91], [0.12, 1.84, 12.38], [7.55, 10.96, 8.94], [8.24, 8.69, 9.16], [6.73, 11.09, 12.14], [7.74, 10.42, 2.95], [1.5, 10.16, 5.63], [6.38, 5.13, 8.78], [4.79, 5.5, 7.07], [8.97, 12.36, 2.56], [8.59, 4.66, 8.02], [4.53, 7.84, 6.87], [8.36, 9.36, 0.35], [1.52, 8.68, 9.3], [3.26, 5.85, 11.17], [5.7, 2.95, 9.77], [11.77, 10.39, 2.91], [6.99, 4.3, 1.02], [6.59, 8.4, 5.81], [9.78, 6.07, 6.57], [2.44, 3.28, 1.49], [12.11, 2.21, 3.0], [11.69, 10.79, 5.27], [2.48, 12.21, 6.19], [5.04, 2.3, 0.4], [8.76, 8.15, 6.91], [3.94, 8.94, 8.96], [2.06, 4.31, 9.8], [8.29, 2.41, 7.66], [10.29, 10.02, 6.98]]}}, "density": {"method": "It's an input.", "g_per_cm3": 2.25}, "pressure": {"method": "The static pressure at that density, in r²SCAN+rVV10 by our DFT code.", "known_error": "It was within 1.5 GPa of VASP's in 19 films. It depends on the quench, and isn't a prediction of a deposited film's stress.", "gpa": -0.4}, "thermal_conductivity": {"method": "Calculated by the harmonic theory of Allen and Feldman, in r²SCAN+rVV10 without spin, by our plane-wave PAW DFT code. That relaxed the cell's atoms again at its volume, to 0.003 eV/Å, and found its force constants by perturbation theory, at 500 eV and the k-point (¼, ¼, ¼). They were interpolated to 4×4×4 wavevectors. The long-ranged forces of the Born charges are left out in this cell, where the filled and empty levels at that k-point, which may be a defect's, lie within 0.5 eV, and the levels there are smeared by 0.05 eV. A mode's diffusivity sums its couplings to the others by the heat flux, and we gave that sum's delta function a Gaussian's standard deviation of 1.1 meV, which is four spacings of the lower half of the modes. The modes have Bose–Einstein statistics, and the structure is frozen at every temperature. Anharmonicity, the long free paths of sound waves, any electrons' heat and a film's interfaces are left out.", "known_error": "It failed its check, and can read far too low. For 17 films of silicon nitride, silicon and carbon at room temperature, it gave a median 0.7 of the measured value, and 0.4 to 1.0 for eight in ten. It told them apart no better than one constant does. Hydrogenated silicon came out at a third of the measured value, and a bulk diamond-like carbon at under a tenth. Three carbon films read 0.8 to 1.5 at room temperature, and 0.4 to 0.9 at 100 K.", "cautions": ["Some of these results are doubtful; see the notes after them."], "at_300_k_w_per_m_k": 0.671, "along_x_y_and_z_at_300_k_w_per_m_k": [0.69, 0.585, 0.738], "by_temperature_w_per_m_k": {"100 K": 0.396, "150 K": 0.524, "200 K": 0.598, "250 K": 0.643, "300 K": 0.671, "400 K": 0.703, "500 K": 0.719, "600 K": 0.728}, "notes_on_the_results": {"cautions": ["In this cell, halving or doubling the Gaussian changes the value at 100 K by 15%."]}}, "run_times": ["r²SCAN+rVV10 relaxation, perturbation theory and Allen–Feldman sums in our DFT code (111 atoms): 1,906 s on 16 vCPUs (AMD EPYC)."]}